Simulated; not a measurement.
{"formula": "NaTl2CrF6", "space_group": "Fm-3m", "property": "effective masses", "method": {"name": "r²SCAN+U without spin–orbit coupling or phonons, as the bare bands' conductivity masses, averaged over each edge's carriers at 300 K", "program": "The DFT code and BoltzTraP2 26.3.1"}, "notes": ["The distance to the next band is the least at one k-point, among the states within 0.1 eV of the edge.", "A density-of-states mass is that of one band with both spins which would hold as many carriers.", "Spin–orbit coupling on its heavy atoms can change the masses markedly.", "The moments are held in their order, which a real crystal may have lost at 300 K. Another order, even of nearly the same energy, can halve or double a heavy mass.", "These masses can depend strongly on the U, and with the same U two codes differed by a quarter in one of our tests. Real carriers in such a crystal may hop as small polarons, which are left out.", "The remaining notes are on the crystal's structure and ground state.", "In our tests on five chlorides and bromides, the gap in r²SCAN with a U was up to 1.5 eV too narrow. We have tested no fluoride, whose gap may be several eV too narrow.", "r²SCAN+U can choose the wrong magnetic order, or give one to a crystal that really has none."], "caution": "Some of these results are doubtful; see the notes after them.", "structure": {"cell": {"a": 8.418}, "sites": [["Na", "4a", 0, 0, 0], ["Tl", "8c", 0.25, 0.25, 0.25], ["Cr", "4b", 0.5, 0.5, 0.5], ["F", "24e", 0.2717, 0, 0]], "relaxed_in": "r²SCAN+U (U = 1 eV on Cr)", "starting_structure": "a calculated one from the Open Quantum Materials Database"}, "values": {"electron_mass_mₑ": 0.8, "electron_density_of_states_mass_mₑ": 1.1, "effective_density_of_conduction_states_at_300_K_per_cm3": 2.7e+19, "conduction_bottom_at": "X", "distance_to_the_next_conduction_band_of_its_spin_eV": 0.58, "distance_to_the_conduction_bottom_of_the_other_spin_eV": 0.47, "hole_mass_mₑ": 5.1, "hole_density_of_states_mass_mₑ": 6.5, "effective_density_of_valence_states_at_300_K_per_cm3": 4.2e+20, "valence_top_at": "X", "distance_to_the_next_valence_band_of_its_spin_eV": 0.0, "distance_to_the_valence_top_of_the_other_spin_eV": 0.84}, "ground_state": {"method": "r²SCAN+U", "program": "dft", "energy_above_hull_meV_per_atom": 0, "magnetic_order": "ferromagnetic", "kind_of_order_is_decided_in_this_method": false}, "notes_on_the_results": {"notes": ["The remaining notes are on the crystal's structure and ground state.", "The magnetic order is undecided, since the lowest states are too close to rank with confidence.", "The gap depends on the order: in r²SCAN+U and on the same k-points, another state, with opposed spins and no net moment, has a gap that is 0.17 eV wider."], "on_the_method": {"known_error": "We have no test on magnets or on bands as narrow as its holes', whose masses depend strongly on the functional and the U, and whose real carriers often hop as small polarons."}}, "run_times": {"this_property": ["r²SCAN+U single point with band energies, 2 runs (10 atoms, 432 k-points, spin-polarised): 8 s (bands at 8 k-points) and 13 s (bands at 20 k-points) on 4 vCPUs.", "r²SCAN+U single point with band energies, 4 runs (10 atoms, 432 k-points, spin-polarised): from 7 s (bands at 84 k-points) to 22 s (bands at 320 k-points) on 16 vCPUs (AMD EPYC), summing to 54 s.", "BoltzTraP2, band interpolation and Boltzmann transport (10 atoms, 5 bands, 177 irreducible k-points): 9 s on 4 vCPUs (Intel Xeon).", "Together these used 16 vCPU-minutes."]}}